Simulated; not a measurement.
{"fragment": "Ti(NH3)Cp2", "formula": "TiC10H13N", "abbreviations": {"Cp": "cyclopentadienyl, C5H5"}, "face": "TiN(100)", "about": "Part of a network of reactions for the thermal atomic layer deposition of TiN on itself. The slab was cut from the crystal at rev-vdW-DF2's lattice (a = 4.230 Å), and is 6.4 Å thick, with its lowest 50% of atoms held and N and Ti outermost. In rev-vdW-DF2 it had the lowest surface energy of 6 endings with the film's own formula, of 6 low-index faces that aren't polar, each in its smallest cell. In rev-vdW-DF2's tests of this slab with Cl, CO and an adatom, a finer k-mesh than the energies' moved an energy of adsorption by up to 0.03 eV (1.4%), a wider cell (where the site was the same) by 0.010 eV (0.5%), and more held layers by 0.12 eV (6.2%), where the percentages are of those energies' mean size. Its low work function can bring the program's warning of density in the vacuum, but 7.5 Å more vacuum moved the energies of NH₃, NH₂ and Br by under 0.001 eV (0.1% of their binding). Vibrations are taken on a rigid slab, so by the reduced mass the stretch of a bond to one of its N, other than H's, can be a quarter or more too low.", "method": "Plane-wave PAW DFT. rev-vdW-DF2 made the structures and vibrations, from starts that learned potentials proposed, and r²SCAN+rVV10, optB88-vdW and RPBE are single points on those structures. optB88-vdW is close kin to rev-vdW-DF2, so their agreement shows little, and RPBE has no dispersion, so it binds large fragments too weakly. A star marks what is adsorbed. Each fragment is alone in its cell on a clean face, where a film that grows is crowded and rough. Energies are electronic, with no zero-point energy unless they say so. The slab is Ti60N60, with its lowest 60 atoms held, in a cell of 1.34 nm² by 27.5 Å, with a dipole correction. Its k-mesh is 2×2 shifted for structures and 2×2 shifted for energies, which are extrapolated from a Gaussian smearing of 0.2 eV. Each energy had a search for lower electronic states. rev-vdW-DF2's also tested for a magnet, and the other methods have spin only where it found one. Free molecules and solids were relaxed in rev-vdW-DF2 too, in cells and meshes of their own, and each method has one cutoff for them and the slab. Atoms count as bonded within 1.22 times the sum of their covalent radii plus 0.1 Å, and hollows of different stacking aren't told apart. Wavenumbers are with the slab held still, so by the reduced mass the stretch of a bond to one of its atoms is too low, by up to about half where that atom is much the lighter.", "search": "The learned potential PET-MAD relaxed 112 starts, which were made by docking it at random sites. It then tried 96 changes to the lowest. Another learned potential relaxed 144 more starts. DFT relaxed 4 of the proposed structures.", "known_errors": ["Against 9 binding energies of H, O and small molecules on Ru, Rh and Ir, derived from measurements, the mean absolute error was 0.33 eV (29% of the mean size) in rev-vdW-DF2, 0.49 (43%) in r²SCAN+rVV10, 0.33 (29%) in optB88-vdW and 0.29 (25%) in RPBE. In rev-vdW-DF2, all of them were too strong. RPBE's error is mostly that of NH₃ and two alkanes, which it binds too weakly or not at all. In rev-vdW-DF2, 7 differences between them of over 0.2 eV (0.61 on average) were 25% off, and 100% had the right sign. So rev-vdW-DF2 missed our pass mark (0.2 eV and 25%, with differences under 50% off and 85% right in sign). Trends between faces are barely tested. No measured case had a halogen, a precursor or a large ligand, or was on Mo or a compound.", "In all 26 whole reactions that were checked against tabulated enthalpies (of metal halides, carbonyls and RuO₄), all four methods put the way from the gaseous precursor to the film too far uphill, by a mean 1.6 to 1.9 eV a molecule (47% to 57% of the mean size). Their spread doesn't show this error, and how it's shared among the steps is unknown.", "A random 75 early fragments were searched again, about three times as hard and from another seed. In rev-vdW-DF2 that found a state over 0.1 eV lower (3% of a mean formation energy) in 6 of them, by at most 0.8 eV. The larger ones among them had had about 50 to 65 starts on PET-MAD, where later ones have 112."], "first_starts_that_became_something_else_on_PET-MAD": {"TiH(cyclo[CCHCHCHCH])(NH3)(Cp)*": 1}, "formation_energy_eV": {"reaction": "Ti(solid) + 10 CH4(g) + NH3(g) → Ti(NH3)Cp2* + 15 H2(g)", "rev-vdW-DF2": 8.94, "r²SCAN+rVV10": 9.9, "optB88-vdW": 8.63, "RPBE": 12.7, "range": "4.07 eV, 41% of their mean size (1.27 eV without RPBE)", "signs": "agree"}, "in_rev-vdW-DF2": {"bonded": "Ti to 1 N and 4 Ti; C to 1 Ti (×2); H to 1 Ti", "bonds_to_the_slab_Å": {"Ti1–N(s)": [2.01], "Ti1–Ti(s)": [3.03, 3.05, 3.14, 3.16], "C6–Ti(s)": [2.63], "C14–Ti(s)": [2.54], "H15–Ti(s)": [2.15]}, "own_bonds_Å": {"C2–C4": 1.4, "C4–C6": 1.44, "C6–C8": 1.4, "Ti1–C10": 2.54, "C2–C10": 1.43, "C8–C10": 1.43, "Ti1–C12": 2.33, "Ti1–C14": 2.24, "C12–C14": 1.44, "Ti1–C16": 2.33, "C14–C16": 1.44, "Ti1–C18": 2.48, "C16–C18": 1.41, "Ti1–C20": 2.48, "C12–C20": 1.42, "C18–C20": 1.42, "Ti1–N22": 2.28}, "bader_charge_e": 0.04, "bader_charges_e": {"Ti1": 1.39, "C2": -0.08, "C4": -0.14, "C6": -0.16, "C8": -0.09, "C10": -0.23, "C12": -0.17, "C14": -0.31, "C16": -0.17, "C18": -0.12, "C20": -0.12, "N22": -1.12}, "work_function_eV": {"clean": 3.18, "with_it": 2.95}, "d_band_centre_of_the_bonded_atoms_when_clean_eV": 0.79, "moment_of_the_cell_μB": 0.77, "largest_move_of_a_slab_atom_Å": 0.15, "wavenumbers_cm-1": "53 62 74 94 105 124 141 153 165 176 191 203 209 221 258 282 314 333 361 554 588 590 594 598 622 678 699 724 738 746 797 803 812 818 825 833 866 894 919 968 984 1000 1004 1032 1039 1048 1050 1102 1114 1174 1222 1224 1313 1329 1353 1357 1405 1409 1411 1420 1572 1602 2933 2982 3072 3086 3107 3110 3117 3122 3125 3136 3140 3345 3435", "poses_and_their_eV_above_it_on_the_structures_mesh": [["Ti to 1 N and 4 Ti; C to 1 Ti (×2); H to 1 Ti", 0.0], ["no bond to the slab", 0.4]], "structure_Å": "Ti1 0.00 0.00 2.10; C2 3.36 -0.25 2.82; H3 3.27 -1.32 2.99; C4 4.54 0.43 2.50; H5 5.54 0.00 2.46; C6 4.24 1.84 2.44; H7 4.97 2.65 2.39; C8 2.87 2.00 2.72; H9 2.36 2.96 2.81; C10 2.30 0.71 2.93; H11 1.44 0.55 3.60; C12 -1.88 -0.90 3.14; H13 -2.89 -0.60 2.87; C14 -1.10 -1.91 2.46; H15 -1.54 -2.70 1.83; C16 0.14 -2.06 3.19; H17 0.92 -2.77 2.95; C18 0.09 -1.17 4.29; H19 0.89 -1.03 5.02; C20 -1.13 -0.46 4.25; H21 -1.43 0.31 4.96; N22 -0.46 2.10 2.85; H23 -1.38 2.14 3.28; H24 0.21 2.51 3.52; H25 -0.50 2.72 2.01; Ti(s) -1.01 -1.86 -0.07; Ti(s) 1.98 -1.12 -0.10; Ti(s) -1.79 1.10 -0.11; Ti(s) 1.25 1.84 -0.12; N(s) 0.10 0.01 0.09; Ti(s) 4.10 2.51 -0.09"}, "run_times": ["a search for a fragment's poses with the learned potential PET-MAD (145 atoms): 831 s on 16 vCPUs (AMD EPYC).", "relaxations with a learned potential, and not DFT (145 atoms): 37 s on one shared H100.", "rev-vdW-DF2 relaxation of a slab, 5 runs (120 to 145 atoms): 53 to 1,358 s each on 16 vCPUs (AMD EPYC, Intel Xeon).", "rev-vdW-DF2 single point on a slab, with a search for lower electronic states, 3 runs (120 to 145 atoms): 42 to 1,304 s each on 16 vCPUs (AMD EPYC, Intel Xeon).", "r²SCAN+rVV10 single point on a slab, with a search for lower electronic states, 2 runs (120 to 145 atoms): 413 to 652 s each on 16 vCPUs (AMD EPYC, Intel Xeon).", "optB88-vdW single point on a slab, with a search for lower electronic states, 2 runs (120 to 145 atoms): 58 to 1,427 s each on 16 vCPUs (AMD EPYC, Intel Xeon).", "RPBE single point on a slab, with a search for lower electronic states, 2 runs (120 to 145 atoms): 42 to 523 s each on 16 vCPUs (AMD EPYC).", "rev-vdW-DF2 force constants of an adsorbate by finite differences in the DFT code, 5 runs (145 atoms): 1,336 to 4,499 s each on 16 vCPUs (AMD EPYC, Intel Xeon)."]}